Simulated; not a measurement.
{"material": "Hf0.5Zr0.5O2 with Ca on 6.25% of the cation sites and compensating vacancies on 3.12% of the O sites, as a (001) film at -2% biaxial strain", "wanted": "its permittivity, stiffness and piezoelectric constants", "series": ["Hf0.5Zr0.5O2 with n Ca on cation sites and n anion vacancies, in a cell of 32 formula units, as a (001) film at -2% strain: the number n changes", "Hf0.5Zr0.5O2 with 2 X on cation sites and 2 anion vacancies, in a cell of 32 formula units, as a (001) film at -2% strain: the element X changes", "Hf0.5Zr0.5O2 with 2 Ca on cation sites and 2 anion vacancies, in a cell of 32 formula units, as a (001) film: the strain changes", "Fluorite oxides with 2 Ca on cation sites and 2 anion vacancies, in a cell of 32 formula units, as a (001) film at -2% strain: the host changes"], "method": "Plane-wave PAW DFT in our DFT code, at 0 K, in a neutral periodic cell of 32 formula units, Hf15Zr15Ca2O62, with a smooth cutoff centred at 570 eV (510 in HSE06). Structures were searched with the learned potential PET-MAD, and relaxed on the forces of r²SCAN+rVV10. The cations are in one fixed quasi-random arrangement. Vacancies and guest anions are on the lowest sites that a search of each stress-free phase found. The search for the tetragonal phase leans against forms in which Hf and Zr lose their eighth bond, so such a form can lie lower. The film is a bulk cell with no surfaces, whose plane is held at this strain from the same composition's stress-free polar phase (positive is tensile). It can stretch and shear out of that plane. The other phases are clamped to that plane, each in the lowest of the orientations that fit it best. One that wasn't found may last in an orientation that fits less well. Values in r²SCAN, PBEsol and LDA are each relaxed again in that functional, on its own lattice. Gaps are between the last filled and the first empty level on four k-points that include Γ, after a search for lower electronic states, and HSE06's are on the r²SCAN+rVV10 structures. Optical permittivities and Born charges are by perturbation theory, on k-points that our DFT code refines. The ions' harmonic response, the stiffness and the Berry phases are by finite differences on the k-point (¼, ¼, ¼).", "definitions": "Permittivities are relative and at fixed strain, stiffnesses are at fixed field, and piezoelectric constants are the proper ones. All are those of one domain, with no part from moving walls, hopping defects or a change of phase. Axes 1, 2 and 3 are x, y and z, which lie along or near each cell's a, b and c. In the polar phase a is the long axis, and c points along the polarisation as counted from the fluorite structure. The tetragonal phase has a cell like the fluorite's, and its fourfold axis is that of its largest shift, which is usually a. d33f is along the normal of the film, with the plane across it clamped. A mean is a third of the trace. Stiffnesses are the slopes of the stress in the strained state, and C13 is that of σ3. The effective polar frequency is that at which one vibration with all the Born charges' strength would give the ions' part of the permittivity. The shifts are means along axis 3, for a field or a strain along it, and linearity is tested only there. Coordinations are Hoppe's effective ones.", "known_errors": ["Mean errors of r²SCAN+rVV10 against measurements at room temperature, with marks that were set beforehand: monoclinic and polar fluorites' static permittivity, 17% on 4 values (mark 25%); bulk yttria-stabilised zirconia's static permittivity, 21% on 4 values (mark 20%) and 44% on 1 change with doping, which misses; doped tetragonal and cubic films' static permittivity, 41% on 6 values (mark 25%), which misses; yttria-stabilised zirconia's optical permittivity, 9% on 1 value (mark 10%).", "For HfO2 and its alloys alone, the sizes were off by these amounts: static permittivity −31 to +145% (8 values).", "For ZrO2 and its alloys alone, the sizes were off by these amounts: static permittivity −11 to +27% (6 values); optical permittivity +9% (1 value).", "Laboratories differ by up to about half on these permittivities. Stiffnesses, piezoelectric constants, strained films and uncompensated vacancies weren't checked against measurements.", "Against denser k-meshes, in one or two doped cells, the semilocal permittivities, stiffnesses and e33 moved by 0.2% at most, and the shears' e by under 2%, but the one k-point splits tetragonal HfO2's two equal principal values by up to 6%.", "In 16 polar cells VASP, along our DFT code's patterns of shifts, differed on average by 2.9% in the ions' part of ε33, 3.7% in e33 and 0.6% in C33.", "In 3 doped hafnias, the standard deviation between two or three quasi-random arrangements was 0 to 2% in the monoclinic phase's mean static permittivity, 1 to 5% in the polar one's, 18 to 39% in the tetragonal one's and 7 to 43% in e33.", "In 5 doped zirconias, the standard deviation between two or three quasi-random arrangements was 0 to 1% in the monoclinic phase's mean static permittivity, 1 to 10% in the polar one's, 2 to 7% in the tetragonal one's and 3 to 32% in e33."], "doubts": ["Some of these results are doubtful; see the notes after them."], "phases": {"polar orthorhombic (Pca2₁)": {"mean_static_permittivity": {"r²SCAN+rVV10": 21.9, "r²SCAN": 22.2, "PBEsol": 23.0, "LDA": 23.6}, "static_permittivity_normal_to_the_film": {"r²SCAN+rVV10": 25.5, "r²SCAN": 25.5, "PBEsol": 26.3, "LDA": 28.6}, "static_permittivity_11_22_33": {"r²SCAN+rVV10": [18.9, 21.4, 25.5], "r²SCAN": [19.2, 21.8, 25.5], "PBEsol": [19.9, 22.9, 26.3], "LDA": [19.7, 22.3, 28.6]}, "mean_optical_permittivity": {"r²SCAN+rVV10": 4.77, "r²SCAN": 4.75, "PBEsol": 5.19, "LDA": 5.2}, "e33_C_per_m2": {"r²SCAN+rVV10": -0.68, "r²SCAN": -0.45, "PBEsol": -0.57, "LDA": -0.72}, "e31_C_per_m2": {"r²SCAN+rVV10": 0.01, "r²SCAN": -0.19, "PBEsol": 0.02, "LDA": 1.24}, "e32_C_per_m2": {"r²SCAN+rVV10": -1.79, "r²SCAN": -1.64, "PBEsol": -1.65, "LDA": -1.99}, "e15_C_per_m2": {"r²SCAN+rVV10": 0.1, "r²SCAN": 0.05, "PBEsol": 0.09, "LDA": 0.34}, "e24_C_per_m2": {"r²SCAN+rVV10": 0.72, "r²SCAN": 0.71, "PBEsol": 0.76, "LDA": 0.9}, "d33f_pm_per_V": {"r²SCAN+rVV10": -1.69, "r²SCAN": -1.12, "PBEsol": -1.46, "LDA": -1.69}, "C11_C22_C33_GPa": {"r²SCAN+rVV10": [402, 374, 407], "r²SCAN": [396, 377, 407], "PBEsol": [386, 362, 393], "LDA": [372, 379, 417]}, "C23_C13_C12_GPa": {"r²SCAN+rVV10": [146, 142, 196], "r²SCAN": [146, 135, 187], "PBEsol": [144, 139, 189], "LDA": [155, 154, 218]}, "C44_C55_C66_GPa": {"r²SCAN+rVV10": [87, 84, 121], "r²SCAN": [86, 81, 119], "PBEsol": [81, 79, 115], "LDA": [81, 79, 116]}, "gap_eV": {"r²SCAN+rVV10": 4.02, "r²SCAN": 4.09, "PBEsol": 3.6, "LDA": 3.58, "HSE06": 5.17}, "lattice_constants_A": {"r²SCAN+rVV10": [5.152, 4.944, 5.175], "r²SCAN": [5.167, 4.955, 5.187], "PBEsol": [5.144, 4.939, 5.169], "LDA": [5.097, 4.902, 5.129]}, "what_explains_them_in_r²SCAN+rVV10": {"angles_deg": [89.8, 90.1, 90.0], "volume_per_cation_site_A3": 32.95, "density_g_per_cm3": 8.06, "by_element": {"Ca": {"coordination": 5.8, "bond_A": 2.289, "bader_charge_e": 1.58, "mean_born_charge_e": 2.56, "shift_against_O_pm_per_MV_per_cm": 1.06, "shift_against_O_pm_per_percent_of_strain": -1.35}, "Hf": {"coordination": 6.6, "bond_A": 2.11, "bader_charge_e": 2.72, "mean_born_charge_e": 5.18, "shift_against_O_pm_per_MV_per_cm": 0.84, "shift_against_O_pm_per_percent_of_strain": -0.68}, "Zr": {"coordination": 6.6, "bond_A": 2.125, "bader_charge_e": 2.68, "mean_born_charge_e": 5.28, "shift_against_O_pm_per_MV_per_cm": 0.92, "shift_against_O_pm_per_percent_of_strain": -0.65}, "O": {"coordination": 3.4, "bond_A": 2.12, "bader_charge_e": -1.36, "mean_born_charge_e": -2.61}}, "mean_stress_in_the_plane_GPa": -9.2, "anions'_mean_polar_shift_A": 0.274, "vacancies'_and_guest_anions'_sites": [{"what": "anion vacancy", "bonded_sites": ["Ca", "Hf", "Zr"], "nearest_dopant_A": 2.0, "nearest_vacancy_A": 6.8}, {"what": "anion vacancy", "bonded_sites": ["Ca", "Hf", "Zr"], "nearest_dopant_A": 2.0, "nearest_vacancy_A": 6.8}], "effective_polar_frequency_per_cm": 313, "ions'_part_of_the_permittivity_33": {"linear": 20.8, "between fields of ±1 MV/cm": 20.8}, "with_the_ions_clamped": {"e33_C_per_m2": 0.58, "C33_GPa": 441}, "ions'_part_of_e33_C_per_m2": {"linear": -1.27, "between strains of ±0.5%": -1.27}}}, "tetragonal (P4₂/nmc)": {"orientation": "It has its fourfold axis along the film's normal.", "mean_static_permittivity": {"r²SCAN+rVV10": 29.1, "r²SCAN": 30.1, "PBEsol": 30.4, "LDA": 28.6}, "static_permittivity_normal_to_the_film": {"r²SCAN+rVV10": 24.6, "r²SCAN": 24.9, "PBEsol": 25.7, "LDA": 24.4}, "static_permittivity's_principal_values": {"r²SCAN+rVV10": [23.5, 27.2, 36.6], "r²SCAN": [23.9, 28.3, 38.0], "PBEsol": [24.7, 28.5, 38.0], "LDA": [23.7, 26.1, 35.9]}, "mean_optical_permittivity": {"r²SCAN+rVV10": 4.8, "r²SCAN": 4.77, "PBEsol": 5.22, "LDA": 5.22}, "gap_eV": {"r²SCAN+rVV10": 4.36, "r²SCAN": 4.38, "PBEsol": 3.85, "LDA": 3.85, "HSE06": 5.52}, "lattice_constants_A": {"r²SCAN+rVV10": [5.152, 4.944, 5.191], "r²SCAN": [5.167, 4.955, 5.209], "PBEsol": [5.144, 4.939, 5.182], "LDA": [5.097, 4.902, 5.133]}, "share_of_Hf_and_Zr_with_eight_bonds_of_those_that_vacancies_allow": {"r²SCAN+rVV10": 0.4, "r²SCAN": 0.4, "PBEsol": 0.4, "LDA": 0.44}, "what_explains_them_in_r²SCAN+rVV10": {"angles_deg": [89.6, 90.1, 90.0], "volume_per_cation_site_A3": 33.06, "density_g_per_cm3": 8.034, "by_element": {"Ca": {"coordination": 6.7, "bond_A": 2.349, "bader_charge_e": 1.6, "mean_born_charge_e": 2.54, "shift_against_O_pm_per_MV_per_cm": 1.08}, "Hf": {"coordination": 6.6, "bond_A": 2.119, "bader_charge_e": 2.72, "mean_born_charge_e": 5.2, "shift_against_O_pm_per_MV_per_cm": 0.71}, "Zr": {"coordination": 6.8, "bond_A": 2.148, "bader_charge_e": 2.69, "mean_born_charge_e": 5.34, "shift_against_O_pm_per_MV_per_cm": 0.81}, "O": {"coordination": 3.5, "bond_A": 2.14, "bader_charge_e": -1.36, "mean_born_charge_e": -2.63}}, "mean_stress_in_the_plane_GPa": -5.2, "anions'_mean_tetragonal_shift_along_a_b_c_A": [0.03, 0.05, 0.22], "vacancies'_and_guest_anions'_sites": [{"what": "anion vacancy", "bonded_sites": ["Ca", "Hf", "Hf", "Zr"], "nearest_dopant_A": 2.1, "nearest_vacancy_A": 3.3}, {"what": "anion vacancy", "bonded_sites": ["Ca", "Hf", "Zr", "Zr"], "nearest_dopant_A": 2.1, "nearest_vacancy_A": 3.3}], "effective_polar_frequency_per_cm": 262, "ions'_part_of_the_permittivity_33": {"linear": 19.9, "between fields of ±1 MV/cm": 19.9}}}, "monoclinic (P2₁/c)": {"orientation": "It has its long axis (when stress-free) along the film's normal and its twofold axis in the film's plane.", "mean_static_permittivity": {"r²SCAN+rVV10": 17.3, "r²SCAN": 17.6, "PBEsol": 18.1, "LDA": 17.2}, "static_permittivity_normal_to_the_film": {"r²SCAN+rVV10": 15.2, "r²SCAN": 15.4, "PBEsol": 15.7, "LDA": 14.9}, "static_permittivity's_principal_values": {"r²SCAN+rVV10": [14.8, 18.0, 18.9], "r²SCAN": [15.0, 18.5, 19.1], "PBEsol": [15.4, 19.0, 19.8], "LDA": [14.7, 17.9, 18.9]}, "mean_optical_permittivity": {"r²SCAN+rVV10": 4.64, "r²SCAN": 4.61, "PBEsol": 5.03, "LDA": 5.04}, "gap_eV": {"r²SCAN+rVV10": 4.22, "r²SCAN": 4.31, "PBEsol": 3.79, "LDA": 3.72, "HSE06": 5.37}, "lattice_constants_A": {"r²SCAN+rVV10": [5.152, 4.944, 5.368], "r²SCAN": [5.167, 4.955, 5.397], "PBEsol": [5.144, 4.939, 5.376], "LDA": [5.097, 4.902, 5.327]}, "what_explains_them_in_r²SCAN+rVV10": {"angles_deg": [97.8, 90.0, 90.0], "volume_per_cation_site_A3": 33.87, "density_g_per_cm3": 7.841, "by_element": {"Ca": {"coordination": 5.6, "bond_A": 2.26, "bader_charge_e": 1.57, "mean_born_charge_e": 2.59, "shift_against_O_pm_per_MV_per_cm": 0.5}, "Hf": {"coordination": 6.5, "bond_A": 2.104, "bader_charge_e": 2.71, "mean_born_charge_e": 5.13, "shift_against_O_pm_per_MV_per_cm": 0.43}, "Zr": {"coordination": 6.4, "bond_A": 2.115, "bader_charge_e": 2.67, "mean_born_charge_e": 5.2, "shift_against_O_pm_per_MV_per_cm": 0.44}, "O": {"coordination": 3.3, "bond_A": 2.114, "bader_charge_e": -1.35, "mean_born_charge_e": -2.58}}, "mean_stress_in_the_plane_GPa": -9.5, "vacancies'_and_guest_anions'_sites": [{"what": "anion vacancy", "bonded_sites": ["Ca", "Hf", "Zr"], "nearest_dopant_A": 2.0, "nearest_vacancy_A": 7.3}, {"what": "anion vacancy", "bonded_sites": ["Ca", "Hf", "Zr"], "nearest_dopant_A": 2.0, "nearest_vacancy_A": 7.3}], "effective_polar_frequency_per_cm": 360, "ions'_part_of_the_permittivity_33": {"linear": 10.7, "between fields of ±1 MV/cm": 10.7}}}}, "changes": {"from": "Hf0.5Zr0.5O2 with Ca on 6.25% of the cation sites and compensating vacancies on 3.12% of the O sites, as a (001) film at 0% biaxial strain", "the polar phase's static permittivity normal to the film": {"r²SCAN+rVV10": 0.4, "r²SCAN": -0.2, "PBEsol": 0.4, "LDA": 3.5, "methods_agree_on_the_sign": "too close to tell"}, "the polar phase's e33, in C/m²": {"r²SCAN+rVV10": 0.52, "r²SCAN": 0.57, "PBEsol": 0.54, "LDA": 0.58, "methods_agree_on_the_sign": "yes"}, "the polar phase's d33 with its plane clamped, in pm/V": {"r²SCAN+rVV10": 1.53, "r²SCAN": 1.61, "PBEsol": 1.62, "LDA": 1.75, "methods_agree_on_the_sign": "yes"}, "the monoclinic phase's static permittivity normal to the film, with its long axis (when stress-free) along the film's normal and its twofold axis in the film's plane": {"r²SCAN+rVV10": -0.2, "r²SCAN": -0.5, "PBEsol": -0.4, "LDA": -0.2, "methods_agree_on_the_sign": "too close to tell"}}, "r²SCAN+rVV10_structure_of_the_polar_phase": {"cell_A": [[10.303, 0.0, 0.0], [0.0, 9.888, 0.0], [-0.015, 0.045, 10.349]], "fractional_positions": {"Ca": "0.9894 0.9979 0.9886; 0.7611 0.4931 0.7440", "Hf": "0.9813 0.9873 0.5060; 0.0187 0.7595 0.2513; 0.9813 0.4899 0.5012; 0.0129 0.2600 0.7468; 0.7332 0.7589 0.4967; 0.7318 0.2577 0.5033; 0.4994 0.7637 0.7389; 0.5151 0.7599 0.2492; 0.4923 0.4918 0.0025; 0.4853 0.4862 0.5017; 0.5216 0.2591 0.7519; 0.2644 0.9874 0.2512; 0.2320 0.7587 0.0014; 0.2300 0.7583 0.4990; 0.2519 0.2639 0.9898", "Zr": "0.0150 0.7544 0.7524; 0.9851 0.4848 0.9965; 0.0088 0.2634 0.2651; 0.7643 0.9846 0.7464; 0.7707 0.9926 0.2546; 0.7433 0.7670 0.0172; 0.7669 0.4929 0.2523; 0.7358 0.2578 0.0046; 0.4843 0.9889 0.9961; 0.4824 0.9921 0.4984; 0.5167 0.2588 0.2518; 0.2562 0.9904 0.7536; 0.2684 0.4910 0.7463; 0.2661 0.4911 0.2453; 0.2343 0.2567 0.4981", "O": "0.8593 0.8444 0.8716; 0.8774 0.8429 0.6239; 0.8720 0.8511 0.3781; 0.8789 0.8474 0.1344; 0.9372 0.5884 0.8270; 0.8175 0.5873 0.5456; 0.9387 0.5846 0.3133; 0.8127 0.5836 0.0601; 0.8819 0.3306 0.8840; 0.8815 0.3469 0.6213; 0.8665 0.3522 0.3789; 0.8854 0.3575 0.1316; 0.9323 0.0798 0.7824; 0.8081 0.0783 0.5575; 0.9378 0.0872 0.3262; 0.8275 0.1025 0.0892; 0.6149 0.8616 0.8726; 0.6252 0.8900 0.6244; 0.6163 0.8941 0.3750; 0.6315 0.9029 0.1260; 0.5744 0.6517 0.5822; 0.6847 0.6656 0.3143; 0.5701 0.6613 0.0716; 0.6181 0.3878 0.8814; 0.6236 0.3857 0.6205; 0.6193 0.3972 0.3762; 0.6339 0.3948 0.1282; 0.6758 0.1434 0.8336; 0.5671 0.1524 0.5789; 0.6815 0.1605 0.3249; 0.5615 0.1576 0.0730; 0.3643 0.8540 0.8724; 0.3736 0.8553 0.6217; 0.3676 0.8496 0.3732; 0.3836 0.8537 0.1216; 0.4576 0.5886 0.8208; 0.3241 0.5930 0.5718; 0.4349 0.5874 0.3173; 0.3179 0.5846 0.0653; 0.3748 0.3578 0.8705; 0.3817 0.3497 0.6237; 0.3676 0.3551 0.3729; 0.3869 0.3544 0.1219; 0.4238 0.0932 0.8235; 0.3131 0.0885 0.5721; 0.4306 0.0891 0.3218; 0.3035 0.0874 0.0700; 0.1214 0.8819 0.8710; 0.1283 0.8945 0.6238; 0.1185 0.8958 0.3779; 0.1360 0.8885 0.1304; 0.1925 0.6561 0.8210; 0.0703 0.6553 0.5722; 0.1867 0.6584 0.3232; 0.0735 0.6474 0.0793; 0.1272 0.3954 0.8727; 0.1329 0.3938 0.6250; 0.1178 0.3983 0.3739; 0.1308 0.3557 0.1187; 0.1664 0.1495 0.8440; 0.0665 0.1607 0.5646; 0.1812 0.1592 0.3132"}}, "notes_on_the_results": {"doubts": ["In every method the tetragonal cell has distorted with the cell's own period, and only 40 to 44% of the Hf and Zr that could have eight bonds keep them. That can halve its permittivity."]}, "run_times": ["one phase's search with PET-MAD, and its r²SCAN+rVV10 relaxations in our DFT code, 3 runs (94 atoms): 1,163 to 1,721 s each on 4 vCPUs (AMD EPYC).", "one phase's search with PET-MAD, and its r²SCAN+rVV10 relaxations in our DFT code, 3 runs (94 atoms): 2,036 to 2,954 s each on 8 vCPUs (AMD EPYC).", "one phase's r²SCAN+rVV10 relaxations in our DFT code as a clamped film, with starts and steps from PET-MAD, 3 runs (94 atoms): 173 to 403 s each on 8 vCPUs (AMD EPYC, Intel Xeon).", "r²SCAN+rVV10 relaxations and responses to fields and strains, for 3 phases, in our DFT code (94 atoms): 7,410 s on 16 vCPUs (Intel Xeon).", "the phases relaxed again in r²SCAN, in our DFT code, with steps from PET-MAD (94 atoms): 444 s on 8 vCPUs (Intel Xeon).", "r²SCAN relaxations and responses to fields and strains, for 3 phases, in our DFT code (94 atoms): 1,667 s on 16 vCPUs (Intel Xeon).", "the phases relaxed again in PBEsol, in our DFT code, with steps from PET-MAD (94 atoms): 235 s on 8 vCPUs (AMD EPYC).", "PBEsol relaxations and responses to fields and strains, for 3 phases, in our DFT code (94 atoms): 1,781 s on 16 vCPUs (Intel Xeon).", "the phases relaxed again in LDA, in our DFT code, with steps from PET-MAD (94 atoms): 193 s on 8 vCPUs (AMD EPYC).", "LDA relaxations and responses to fields and strains, for 3 phases, in our DFT code (94 atoms): 4,725 s on 16 vCPUs (Intel Xeon).", "HSE06 single points in our DFT code, with a search for lower electronic states (94 atoms): 28 s on one H100."]}